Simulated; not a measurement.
{"formula": "C16H18N2", "space_group": "P-1", "property": "effective masses", "method": {"name": "r²SCAN+rVV10 without spin–orbit coupling or phonons, as the bare bands' conductivity masses, averaged over each edge's carriers at 300 K", "program": "The DFT code and BoltzTraP2 26.3.1", "known_error": "We have no test on crystals of molecules or on bands as narrow as its electrons', whose masses depend strongly on the functional, and whose real carriers often hop as small polarons."}, "notes": ["A carrier's mass is the harmonic mean over directions.", "The distance to the next band is the least at one k-point, among the states within 0.1 eV of the edge.", "Coordinates of k are in the reciprocal axes of the conventional cell.", "The remaining notes are on the crystal's structure and ground state.", "In a crystal of molecules, the gap in r²SCAN+rVV10 was typically 35 to 45% narrower than by G₀W₀ in our tests."], "caution": "Some of these results are doubtful; see the notes after them.", "values": {"electron_mass_mₑ": 3.2, "electron_masses_by_direction_mₑ": {"at 10° from [11−1]": 1.3, "at 4° from [1−11]": 7.7, "at 17° from [1−1−1]": 35}, "electron_density_of_states_mass_mₑ": 4.7, "effective_density_of_conduction_states_at_300_K_per_cm3": 2.6e+20, "conduction_bottom_at": "Γ", "distance_to_the_next_conduction_band_eV": 1.86, "hole_mass_mₑ": 1.4, "hole_masses_by_direction_mₑ": {"at 3° from [11−1]": 0.5, "at 13° from [1−11]": 6.7, "at 13° from [1−1−1]": 20}, "hole_density_of_states_mass_mₑ": 4.6, "effective_density_of_valence_states_at_300_K_per_cm3": 2.4e+20, "valence_top_at": "near k = (0.47, −0.32, 0.16)", "distance_to_the_next_valence_band_eV": 0.07}, "structure": {"cell": {"a": 6.814, "b": 6.96, "c": 7.226, "alpha": 67.26, "beta": 74.44, "gamma": 79.53}, "sites": [["C", "2i", 0.058, 0.3692, 0.2396], ["C", "2i", 0.0816, 0.1874, 0.1917], ["C", "2i", 0.0809, 0.9361, 0.7366], ["C", "2i", 0.1283, 0.5802, 0.6414], ["C", "2i", 0.2317, 0.5032, 0.1671], ["C", "2i", 0.2659, 0.8854, 0.6166], ["C", "2i", 0.2799, 0.1262, 0.0688], ["C", "2i", 0.289, 0.7052, 0.5681], ["H", "2i", 0.0664, 0.077, 0.7714], ["H", "2i", 0.1461, 0.4399, 0.6045], ["H", "2i", 0.188, 0.6406, 0.2113], ["H", "2i", 0.271, -0.015, 0.0416], ["H", "2i", 0.2848, 0.5551, 0], ["H", "2i", 0.3241, 0.2498, 0.9194], ["H", "2i", 0.3626, 0.4156, 0.2334], ["H", "2i", 0.4038, 0.0965, 0.1489], ["H", "2i", 0.4312, 0.6679, 0.4723], ["N", "2i", 0.4163, 0.025, 0.5525]], "relaxed_in": "r²SCAN+rVV10", "starting_structure": "a measured one from the Crystallography Open Database"}, "ground_state": {"method": "r²SCAN+rVV10", "program": "dft", "energy_above_hull_meV_per_atom": 156, "magnetic_order": "none"}, "notes_on_the_results": {"notes": ["HSE06 puts the valence top at zone-boundary point k = (0.5, 0.5, 0), so the holes' masses may differ from these.", "The remaining notes are on the crystal's structure and ground state.", "Its volume ends 9% smaller and its cell's c ends 6% shorter than in the measured structure from which it began. The calculation leaves out thermal and zero-point expansion."]}, "run_times": {"this_property": ["r²SCAN+rVV10 single point with band energies, 6 runs (36 atoms, 36 k-points): from 5 s (bands at 1 k-point) to 15 s (bands at 320 k-points) on 16 vCPUs, summing to 64 s.", "BoltzTraP2, band interpolation and Boltzmann transport (36 atoms, 3 bands, 631 irreducible k-points): 9 s on 4 vCPUs (AMD EPYC).", "Together these used 18 vCPU-minutes."]}}